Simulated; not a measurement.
{"formula": "RhSn", "space_group": "P2_13", "property": "shifts of the vibrations at Γ with pressure", "method": {"name": "harmonic modes at Γ, from force constants by perturbation theory in r²SCAN, in cells with 2% less and more volume, with the shape and atoms relaxed", "program": "The DFT code, with our own scripts for the modes and their slopes", "known_error": "In our only test on a metal, Sb, the slope was nearly twice the measured one, while in 14 insulators without moments, half of 62 measured slopes, all under 10 cm⁻¹ per GPa, were met within 0.4."}, "notes": ["A Grüneisen parameter is −d ln ν/d ln V, and a slope is that times the frequency over the bulk modulus, both at zero pressure and 0 K.", "In our tests, two codes' Grüneisen parameters differed by up to 0.15 for lines above 170 cm⁻¹, and mostly by up to 0.4 for those from 90 to 150, and none under 90 was compared. For a line near 90 cm⁻¹ that pressure softens fast, they were −5.9 and −4.4.", "The k-points can move a metal's low modes far: in our tests a denser mesh raised one by half in one metal, and made a large imaginary one real in another.", "The values leave out spin–orbit coupling.", "The remaining notes are on the crystal's structure and ground state.", "A real form can lie above another if it is made at high pressure or temperature. DFT can also misrank two forms, as r²SCAN puts rutile above anatase, and hcp Co above bcc."], "caution": "Some of these results are doubtful; see the notes after them.", "structure": {"cell": {"a": 5.154}, "sites": [["Rh", "4a", 0.1054, 0.1054, 0.1054], ["Sn", "4a", 0.4101, 0.4101, 0.4101]], "relaxed_in": "r²SCAN", "starting_structure": "a measured one from the Crystallography Open Database"}, "values": {"highest_mode_slope_cm-1_per_GPa": 2.5, "highest_mode_gruneisen_parameter": 1.9, "least_gruneisen_parameter_of_modes_from_50_cm-1": 1.5, "modes": [{"frequency_cm-1": 101, "symmetry": "A", "allowed_in": "Raman", "gruneisen_parameter": 5.1, "slope_cm-1_per_GPa": 3.2, "kinetic_energy_and_motion": "Rh 100%"}, {"frequency_cm-1": 103, "symmetry": "E", "allowed_in": "Raman", "gruneisen_parameter": 1.8, "slope_cm-1_per_GPa": 1.2, "kinetic_energy_and_motion": "Sn 71%, Rh 29%"}, {"frequency_cm-1": 115, "symmetry": "T", "allowed_in": "Raman and infrared", "gruneisen_parameter": 1.7, "slope_cm-1_per_GPa": 1.2, "kinetic_energy_and_motion": "Sn 55%, Rh 45%"}, {"frequency_cm-1": 131, "symmetry": "T", "allowed_in": "Raman and infrared", "gruneisen_parameter": 1.7, "slope_cm-1_per_GPa": 1.4, "kinetic_energy_and_motion": "Rh 66%, Sn 34%"}, {"frequency_cm-1": 150, "symmetry": "A", "allowed_in": "Raman", "gruneisen_parameter": 1.5, "slope_cm-1_per_GPa": 1.4, "kinetic_energy_and_motion": "Sn 100%"}, {"frequency_cm-1": 164, "symmetry": "T", "allowed_in": "Raman and infrared", "gruneisen_parameter": 2.3, "slope_cm-1_per_GPa": 2.4, "kinetic_energy_and_motion": "Rh 65%, Sn 35%"}, {"frequency_cm-1": 170, "symmetry": "E", "allowed_in": "Raman", "gruneisen_parameter": 2.2, "slope_cm-1_per_GPa": 2.4, "kinetic_energy_and_motion": "Rh 71%, Sn 29%"}, {"frequency_cm-1": 176, "symmetry": "T", "allowed_in": "Raman and infrared", "gruneisen_parameter": 2.68, "slope_cm-1_per_GPa": 3.0, "kinetic_energy_and_motion": "Sn 60%, Rh 40%"}, {"frequency_cm-1": 208, "symmetry": "T", "allowed_in": "Raman and infrared", "gruneisen_parameter": 1.9, "slope_cm-1_per_GPa": 2.5, "kinetic_energy_and_motion": "Sn 62%, Rh 38%"}], "bulk_modulus_GPa": 160}, "ground_state": {"method": "r²SCAN", "program": "dft", "energy_above_hull_meV_per_atom": 27, "magnetic_order": "none"}, "notes_on_the_results": {"notes": ["If it's really a metal, free electrons largely hide the infrared lines.", "A separate calculation of its harmonic spectrum, by frozen waves, found no imaginary mode at its own wavevectors.", "The remaining notes are on the crystal's structure and ground state.", "The crystal lies 27 meV per atom above another structure of this formula, one built by analogy with a form of RhGe, in space group Pnma."]}, "run_times": {"this_property": ["r²SCAN relaxation in a fixed cell, 3 runs (8 atoms, 686 k-points): from 8 s (2 steps) to 15 s (4 steps) on 16 vCPUs (AMD EPYC), summing to 33 s.", "r²SCAN DFPT Γ-point phonons with their ground state, 3 runs (8 atoms, 686 k-points): 5.2 to 6.3 min each on 16 vCPUs (AMD EPYC), summing to 17 min.", "Together these used 4.6 vCPU-hours."]}}